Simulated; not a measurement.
{"formula": "Ca5Sn2", "space_group": "Cccm", "property": "electric field gradients and quadrupole couplings", "method": {"name": "r²SCAN", "program": "dft", "known_error": "In our tests on 74 crystals, 83 quadrupole couplings of various elements lay typically 10% from the measured ones, and within 25% four times in five, though small ones can be far off."}, "notes": ["The gradients are for atoms at rest. Vzz is the tensor's principal value of largest size. A coupling is the size of eQVzz/h, for the isotope's tabulated quadrupole moment Q (Stone, IAEA, INDC(NDS)-0833, 2021). A site's number counts its element's sites in the structure's order.", "Spin–orbit coupling is left out, which can move the gradients at and beside Sn. In our tests it moved some heavy elements' by next to nothing, and Bi's in Bi₂Se₃ by over half."], "caution": "Some of these results are doubtful; see the notes after them.", "structure": {"cell": {"a": 7.682, "b": 16.65, "c": 7.121}, "sites": [["Ca", "4a", 0, 0, 0.25], ["Ca", "8h", 0, 0.2344, 0.25], ["Ca", "8l", 0.1541, 0.4126, 0], ["Sn", "8l", 0.2508, 0.6116, 0]], "relaxed_in": "r²SCAN", "starting_structure": "a calculated one from the Alexandria database"}, "values": {"sites": {"Ca1": {"Vzz_1e21_V_per_m2": -0.23, "asymmetry": 0.77, "Vzz_axis": "along c (towards a neighbouring Ca)", "isotope": "43Ca", "quadrupole_coupling_size_MHz": 0.224, "highest_NQR_line_MHz": 0.045}, "Ca2": {"Vzz_1e21_V_per_m2": -0.35, "asymmetry": 0.55, "Vzz_axis": "at 66° to its shortest bond (to Sn)", "isotope": "43Ca", "quadrupole_coupling_size_MHz": 0.348, "highest_NQR_line_MHz": 0.072}, "Ca3": {"Vzz_1e21_V_per_m2": -1.32, "asymmetry": 0.11, "Vzz_axis": "towards a neighbouring Sn", "isotope": "43Ca", "quadrupole_coupling_size_MHz": 1.3, "highest_NQR_line_MHz": 0.278}, "Sn": {"Vzz_1e21_V_per_m2": -2.4, "asymmetry": 0.44}}}, "ground_state": {"method": "r²SCAN", "program": "dft", "energy_above_hull_meV_per_atom": 50, "magnetic_order": "none"}, "notes_on_the_results": {"notes": ["At Sn, a coarser mesh of k-points may change the gradient by up to a quarter, or by 0.04 × 10²¹ V/m² where it is small.", "The remaining notes are on the crystal's structure and ground state.", "The ground state's bands, in r²SCAN, touch or overlap only slightly, and that functional can close a real gap."]}, "run_times": {"this_property": ["r²SCAN single point with electric field gradients, 2 runs (14 atoms): 11 s (200 k-points) and 19 s (420 k-points) on 16 vCPUs (AMD EPYC)."]}}